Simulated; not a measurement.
{"formula": "RbCe2SbS8", "space_group": "Cm", "property": "relaxed structure and formation energy", "method": {"name": "r²SCAN+rVV10", "program": "dft", "known_error": "On compounds with a large volume per atom in our tests, it missed measured formation enthalpies by 0.06 eV per atom and volumes by 1.7% on average. Its competing phases and elements may have used any of our builds. Put on one zero, their energies agreed within 0.13 meV per atom in nine of ten, but about one magnetic run in fifty ended in another state."}, "notes": ["A learned potential took the relaxation's first steps, and DFT finished it. No distortion of lower symmetry was looked for, except any that an order of spins or orbitals brings, so the crystal may be unstable against one.", "The values with spin–orbit coupling rest on a further run, with no atom moved. All the others leave it out.", "The hull is built from a list of measured and predicted phases of these elements, in the same method. Most of those were relaxed by a learned potential and then loosely by DFT, which in a few left the potential's cell as it was.", "A label such as S1 counts that element's sites, in the structure's order.", "The formation energy is relative to bcc Rb, fcc Ce, rhombohedral Sb and orthorhombic S₈.", "Our list of phases has no other structure of this formula, so none was compared.", "r²SCAN leaves the 4f electron of trivalent Ce at the Fermi level, which can make an insulator a metal. A partly filled 4f shell has several states in r²SCAN, and a calculation can end in one that is up to 0.1 eV per atom above the lowest.", "Without spin–orbit coupling, a narrow gap in r²SCAN+rVV10 of a compound of Sb, Te, Hg or Tl can be too wide as well as too narrow.", "With spin–orbit coupling a gap in r²SCAN+rVV10 is usually too narrow, so it needn't be nearer the real one than the gap without."], "caution": "Some of these results are doubtful; see the notes after them.", "structure": {"cell": {"a": 8.073, "b": 11.211, "c": 7.159, "beta": 106.63}, "sites": [["Rb", "2a", 0, 0, 0], ["Ce", "4b", 0.1308, 0.2497, 0.5331], ["Sb", "2a", 0.4579, 0, 0.839], ["S", "2a", 0.1622, 0, 0.6198], ["S", "2a", 0.6434, 0, 0.6225], ["S", "4b", 0.3208, 0.167, 0.2809], ["S", "4b", 0.3156, 0.3502, 0.293], ["S", "4b", 0.4487, 0.238, 0.8012]], "relaxed_in": "r²SCAN+rVV10", "before_relaxation": {"source": "a guess, made by putting other elements into another crystal's structure, and relaxing or resizing it with learned potentials", "space_group": "Cm", "cell": {"a": 8.122, "b": 11.302, "c": 7.681, "beta": 105.47}, "sites": [["Rb", "2a", 0, 0, 0], ["Ce", "4b", 0.1335, 0.2504, 0.5383], ["Sb", "2a", 0.454, 0, 0.8194], ["S", "2a", 0.1635, 0, 0.6207], ["S", "2a", 0.6453, 0, 0.6225], ["S", "4b", 0.3246, 0.1683, 0.3025], ["S", "4b", 0.3256, 0.3495, 0.3125], ["S", "4b", 0.4465, 0.2377, 0.7873]]}}, "values": {"formation_energy_eV_per_atom": -1.356, "energy_above_hull_meV_per_atom": 4, "cohesive_energy_eV_per_atom": 4.43, "band_gap_eV": 1.1, "gap_is_direct": false, "least_direct_gap_eV": 1.11, "density_g_per_cm3": 3.98, "volume_Å3_per_atom": 25.87, "magnetic_order": "none", "formation_energy_with_spin_orbit_eV_per_atom": -1.356, "band_gap_with_spin_orbit_eV": 0.96, "least_direct_gap_with_spin_orbit_eV": 0.97, "dimensions_of_bonding": 3, "is_polar": true, "nearest_neighbours_Å": {"S–S": 2.06, "Sb–S": 2.44, "Ce–S": 2.73, "Rb–S": 3.24}, "neighbours": {"Rb": "8 S at 3.24 to 3.36 Å", "Ce": "8 S at 2.73 to 2.87 Å", "Sb": "4 S (1 at 2.44, 1 at 2.45 and 2 at 2.68 Å) [SbS₄, all to one side, with angles of 87, 105 and 169°]", "S1, S2 and S5": "1 Sb at 2.44 to 2.68 Å, 2 Ce at 2.73 to 2.87 Å and 1 Rb at 3.24 to 3.34 Å", "S3 and S4": "1 S at 2.06 Å, 2 Ce at 2.79 to 2.86 Å and 1 Rb at 3.35 to 3.36 Å"}, "lowest_mixture_of_other_formulas": [{"formula": "RbCe2S6", "space_group": "Immm", "share_of_atoms": 0.75, "formation_energy_eV_per_atom": -1.725, "structure_is_by_analogy": true}, {"formula": "Sb2S3", "space_group": "Pnma", "share_of_atoms": 0.208, "formation_energy_eV_per_atom": -0.319, "structure_is_from": "the Materials Project"}, {"formula": "S", "share_of_atoms": 0.042}], "energy_above_that_mixture_meV_per_atom": 4}, "notes_on_the_results": {"notes": ["Through its 8 S, Ce shares faces with 2 Ce, edges with 2 Sb, and corners with 2 Ce. Through its 4 S, Sb shares edges with 4 Ce. That count leaves out Rb.", "No moments survive from a start with parallel spins.", "The band gap is indirect, from a point near k = (0.15, 0, 0.24) to the zone-boundary point k = (0, 1, 0). The least direct gap lies at a point near k = (0.12, 0, 0.2). Here k is in the reciprocal axes of the conventional cell.", "Its Ce comes out tetravalent, with no moment, which is doubtful in a compound without N, O, F or Cl: in our tests Ce was trivalent in all 30 such compounds that had a gap and a measured structure, though most of their formulas ask for that. So the real crystal, if it exists, may have moments on Ce, and then a narrower gap or none, whatever the method's usual error."]}, "run_times": {"relaxation_and_ground_state": ["The learned potential PET-MAD, first guess at the structure, which DFT may not use (12 atoms): 17 s on 4 vCPUs (Intel Xeon).", "r²SCAN+rVV10 single point, 2 runs (12 atoms): 15 s (30 k-points, spin-polarised) and 20 s (3×3×3 k-mesh) on 4 vCPUs.", "r²SCAN+rVV10 single point (12 atoms, 128 k-points): 14 s on 16 vCPUs (Intel Xeon).", "r²SCAN+rVV10 relaxation (12 atoms, 30 k-points, 7 steps): 20 s on 16 vCPUs (Intel Xeon).", "r²SCAN+rVV10 single point with band energies, 2 runs (12 atoms, 36 k-points): 9 s (bands at 85 k-points) and 15 s (bands at 54 k-points) on 16 vCPUs.", "r²SCAN+rVV10 single point with band energies (12 atoms, 36 k-points, bands at 15 k-points): 10 s on 4 vCPUs (AMD EPYC).", "r²SCAN+rVV10+SOC single point with band energies, 2 runs (12 atoms, 3×3×3 k-mesh): 11 s (bands at 13 k-points) and 57 s (with a search for the band edges over many further k-points) on 16 vCPUs.", "Together these used 38 vCPU-minutes."]}}